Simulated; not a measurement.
{"formula": "Li3Mn3Ti2O10", "space_group": "P-1", "property": "relaxed structure and formation energy", "method": {"name": "r²SCAN+U (U = 1.7 eV on Mn and 1.4 eV on Ti)", "program": "dft", "known_error": "On oxides and halides with a U in our tests, it missed measured formation enthalpies by 0.03 eV per atom and volumes by 1% on average. Its competing phases and elements may have used any of our builds. Put on one zero, their energies agreed within 0.13 meV per atom in nine of ten, but about one magnetic run in fifty ended in another state."}, "notes": ["A learned potential took the relaxation's first steps, and DFT finished it. No distortion of lower symmetry was looked for, except any that an order of spins or orbitals brings, so the crystal may be unstable against one.", "The hull is built from a list of measured and predicted phases of these elements, in the same method. Most of those were relaxed by a learned potential and then loosely by DFT, which in a few left the potential's cell as it was.", "The energies of the metals with a U, and of O₂, F₂ and Cl₂, each have a shift that is fitted to measured formation enthalpies.", "A label such as Li1 counts that element's sites, in the structure's order.", "The formation energy is relative to bcc Li, Mn's fitted energy, Ti's fitted energy and O₂'s fitted energy.", "Our list of phases has no other structure of this formula, so none was compared.", "The relaxed crystal is itself among the listed phases, one from the Materials Project.", "Its gap is called direct or indirect in the zone of the magnetic cell, which is twice as large as the crystal's primitive cell and folds its bands.", "In our tests on oxides, the gap in r²SCAN with a U missed measured ones by 0.5 eV on average, and was about as often too wide as too narrow.", "r²SCAN+U can choose the wrong magnetic order, or give one to a crystal that really has none."], "caution": "Some of these results are doubtful; see the notes after them.", "structure": {"cell": {"a": 4.992, "b": 5.184, "c": 7.685, "alpha": 75.86, "beta": 75.17, "gamma": 81.08}, "sites": [["Li", "1a", 0, 0, 0], ["Li", "2i", 0.4924, 0.7385, 0.097], ["Mn", "1h", 0.5, 0.5, 0.5], ["Mn", "2i", 0.0034, 0.1838, 0.6084], ["Ti", "2i", 0.0297, 0.3815, 0.1839], ["O", "2i", 0.1949, 0.8434, 0.5723], ["O", "2i", 0.2117, 0.6224, 0.9748], ["O", "2i", 0.228, 0.069, 0.1463], ["O", "2i", 0.2385, 0.4998, 0.347], ["O", "2i", 0.2537, 0.3115, 0.7143]], "relaxed_in": "r²SCAN+U (U = 1.7 eV on Mn and 1.4 eV on Ti)", "before_relaxation": {"source": "a calculated one from the Materials Project", "space_group": "P-1", "cell": {"a": 5.084, "b": 5.244, "c": 7.775, "alpha": 75.84, "beta": 75.11, "gamma": 80.54}, "sites": [["Li", "1a", 0, 0, 0], ["Li", "2i", 0.4911, 0.7313, 0.1001], ["Mn", "1h", 0.5, 0.5, 0.5], ["Mn", "2i", 0.0094, 0.1874, 0.6049], ["Ti", "2i", 0.0299, 0.3799, 0.1828], ["O", "2i", 0.1946, 0.8399, 0.572], ["O", "2i", 0.2106, 0.6195, 0.9753], ["O", "2i", 0.2256, 0.0679, 0.1474], ["O", "2i", 0.2367, 0.4955, 0.3468], ["O", "2i", 0.2565, 0.3115, 0.7145]]}}, "values": {"formation_energy_eV_per_atom": -2.504, "energy_above_hull_meV_per_atom": 55, "band_gap_eV": 1.46, "gap_is_direct": false, "least_direct_gap_eV": 1.58, "density_g_per_cm3": 3.95, "volume_Å3_per_atom": 10.31, "magnetic_order": "antiferromagnetic", "kind_of_order_is_decided_in_this_method": true, "net_moment_μB_per_formula_unit": 0.0, "dimensions_of_bonding": 3, "is_polar": false, "nearest_neighbours_Å": {"Ti–O": 1.81, "Li–O": 1.91, "Mn–O": 1.92}, "neighbours": {"Li1": "6 O (2 at 1.91, 2 at 2.10 and 2 at 2.55 Å) [LiO₆ octahedron, uneven bonds, angles 77 to 103°]", "Li2": "6 O at 2.05 to 2.28 Å [LiO₆ octahedron, uneven bonds, angles 79 to 103°]", "Mn1 and Mn2": "6 O (4 at 1.92 to 1.97 and 2 at 2.18 to 2.42 Å) [MnO₆ octahedron, uneven bonds, angles 78 to 104°]", "Ti": "6 O at 1.81 to 2.12 Å [TiO₆ octahedron, uneven bonds, angles 77 to 102°]", "O1": "3 Mn (1 at 1.92, 1 at 1.94 and 1 at 2.24 Å) and 1 Ti at 2.10 Å", "O2": "2 Ti at 1.89 and 1.93 Å and 3 Li (2 at 2.10 and 1 at 2.28 Å)", "O3": "1 Ti at 1.81 Å, 3 Li (1 at 1.91, 1 at 2.05 and 1 at 2.15 Å) and 1 Mn at 2.18 Å", "O4": "3 Mn (1 at 1.93, 1 at 1.97 and 1 at 2.42 Å), 1 Ti at 2.07 Å and 1 Li at 2.22 Å", "O5": "2 Mn at 1.92 and 1.93 Å, 2 Li at 2.10 and 2.55 Å and 1 Ti at 2.12 Å"}, "shortest_distances_of_other_pairs_Å": {"Li–Ti": 2.74, "Li–Li": 2.76, "Mn–Mn": 2.83, "Ti–Ti": 2.86, "Li–Mn": 2.92, "Mn–Ti": 2.98}, "lowest_mixture_of_other_formulas": [{"formula": "Li2MnTi3O8", "space_group": "P2_13", "share_of_atoms": 0.389, "formation_energy_eV_per_atom": -2.959, "structure_is_from": "the Materials Project"}, {"formula": "Li2MnO3", "space_group": "C2/m", "share_of_atoms": 0.333, "formation_energy_eV_per_atom": -2.198, "structure_is_from": "the Materials Project"}, {"formula": "Mn3O4", "space_group": "I4_1/amd", "share_of_atoms": 0.194, "formation_energy_eV_per_atom": -2.061}, {"formula": "TiO2", "space_group": "I4_1/amd", "share_of_atoms": 0.083, "formation_energy_eV_per_atom": -3.301, "structure_is_from": "the Materials Project"}], "energy_above_that_mixture_meV_per_atom": 55}, "notes_on_the_results": {"notes": ["Through its 6 O, Li1 shares edges with 4 Li, 2 Mn and 4 Ti, and corners with 2 Li (Li–O–Li 168°) and 2 Mn. Through its 6 O, Li2 shares edges with 4 Li, 2 Mn and 3 Ti, and corners with 1 Li (Li–O–Li 168°), 3 Mn and 2 Ti. Through its 6 O, Mn1 shares edges with 2 Li, 4 Mn and 2 Ti, and corners with 2 Li, 2 Mn (Mn–O–Mn 167°) and 2 Ti. Through its 6 O, Mn2 shares edges with 2 Li, 4 Mn and 3 Ti, and corners with 3 Li and 1 Mn (Mn–O–Mn 167°). Through its 6 O, Ti shares edges with 5 Li, 4 Mn and 1 Ti, and corners with 2 Li and 1 Mn.", "The TiO₂ in the mixture lies 8 meV per atom below its usual form, which is in space group P4_2/mnm (COD 9001681).", "Occupations of the d shells' natural orbitals, out of 1 for each spin, with U = 1.7 eV on Mn and 1.4 eV on Ti: Mn1, majority 1.00 × 2, 0.99, 0.97, 0.47 and minority 0.25, 0.13, 0.09, 0.07, 0.06; Mn2, majority 1.00, 0.99 × 2, 0.98, 0.48 and minority 0.25, 0.14, 0.09, 0.08, 0.07; Ti, 0.30, 0.29, 0.20, 0.19, 0.15 in both spins.", "The electrons with a U may settle in several states, and this is the lowest that a search found in this cell."]}, "run_times": {"relaxation_and_ground_state": ["The learned potential PET-OMat, first guess at the structure, which DFT may not use (18 atoms): 15 s on 4 vCPUs (AMD EPYC).", "r²SCAN+U single point, 6 runs (spin-polarised): from 17 s (18 atoms, 60 k-points) to 2.2 min (18 atoms, 216 k-points) on 4 vCPUs (Intel Xeon), summing to 5.4 min.", "r²SCAN+U single point, 24 runs (spin-polarised): from 6 s (18 atoms, 72 k-points, light settings) to 36 s (36 atoms, 140 k-points) on 16 vCPUs, summing to 8.3 min.", "r²SCAN+U search for the lowest filling of the orbitals (18 atoms, 18 k-points, spin-polarised, light settings): 17 s on 4 vCPUs (AMD EPYC 9R45).", "r²SCAN+U search for the lowest filling of the orbitals (36 atoms, 12 k-points, spin-polarised, light settings): 9 s on 16 vCPUs (Intel Xeon).", "r²SCAN+U relaxation (18 atoms, 60 k-points, spin-polarised, 7 steps): 44 s on 4 vCPUs (Intel Xeon Platinum 8488C).", "r²SCAN+U relaxation (36 atoms, 36 k-points, spin-polarised, 7 steps): 5 s on one H100 GPU.", "r²SCAN+U single point with band energies (36 atoms, 140 k-points, bands at 113 k-points, spin-polarised): 40 s on 16 vCPUs (AMD EPYC).", "r²SCAN+U single point with band energies, 2 runs (36 atoms, 140 k-points, spin-polarised): 4 s (bands at 15 k-points) and 4 s (bands at 30 k-points) on one H100 GPU.", "Together these used 2.9 vCPU-hours and 13 s of an H100."]}}